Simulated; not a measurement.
{"formula": "EuTmCuS3", "space_group": "Cmcm", "property": "dielectric response", "method": {"name": "PBEsol+U (U = 8.8 eV on Eu) perturbation theory, at 0 K, in its magnetic order", "program": "our DFT code", "known_error": "In our tests of PBEsol on magnetic insulators, nearly all with a U, the electronic permittivity was typically 17% above the measured one (17 crystals, whose mean errors ran from 5 to 40%), and the static one typically 15% off, mostly too high, and at worst by about 43% (19, many measured at room temperature)."}, "notes": ["The indices and the reflectance, at normal incidence, hold well below the gap and above the vibrations, and the polarisability is by Clausius and Mossotti's relation. A single permittivity is a mean over directions, and the single index and the reflectance follow from the mean electronic permittivity. The principal indices are listed lowest first, and the birefringence is their spread.", "Tensors have x along a and y in the plane of a and b, and a Born tensor is that of the atom at its site's listed position, with a row for each direction of the field. An element's sites are numbered in the structure's order.", "The listed frequencies are harmonic, at Γ and transverse, with each degenerate set given once. Stability away from Γ wasn't calculated.", "The remaining notes are on the crystal's structure and ground state.", "Tm is calculated as trivalent, with its 4f electrons held in the core, so their moment and levels are left out. Its PAW file is pslibrary's, regenerated with an added f projector that was set by agreement with VASP.", "r²SCAN can make the volume of a compound of divalent Eu 5% too small. Tm's empty 4f level may really lie below the conduction band, and narrow the gap.", "r²SCAN puts europium's filled 4f states too high, so the real gap may be much wider than r²SCAN's.", "r²SCAN can choose the wrong magnetic order, or give one to a crystal that really has none."], "caution": "Some of these results are doubtful; see the notes after them.", "structure": {"cell": {"a": 3.875, "b": 12.784, "c": 10.035}, "sites": [["Eu", "4c", 0, 0.2502, 0.25], ["Tm", "4a", 0, 0, 0], ["Cu", "4c", 0, 0.5265, 0.25], ["S", "4c", 0, 0.9222, 0.25], ["S", "8f", 0, 0.3627, 0.568]], "relaxed_in": "r²SCAN", "starting_structure": "a calculated one from the Materials Project"}, "values": {"static_permittivity": 15.9, "electronic_permittivity": 7.51, "ionic_permittivity": 8.43, "refractive_index": 2.74, "principal_refractive_indices": [2.661, 2.755, 2.804], "birefringence": 0.143, "reflectance_below_the_gap": 0.217, "electronic_polarisability_Å3_per_formula_unit": 19.8, "static_permittivity_tensor": [[15.9, 0, 0], [0, 13.5, 0], [0, 0, 18.4]], "electronic_permittivity_tensor": [[7.86, 0, 0], [0, 7.08, 0], [0, 0, 7.59]], "born_charges_e": [{"site": "Eu", "mean": 2.86, "tensor": [[2.7, 0, 0], [0, 3.42, 0], [0, 0, 2.46]]}, {"site": "Tm", "mean": 3.82, "tensor": [[4.37, 0, 0], [0, 2.54, 0.21], [0, 0.48, 4.55]]}, {"site": "Cu", "mean": 0.22, "tensor": [[0.24, 0, 0], [0, 0.25, 0], [0, 0, 0.16]]}, {"site": "S1", "mean": -2.23, "tensor": [[-1.93, 0, 0], [0, -1.87, 0], [0, 0, -2.9]]}, {"site": "S2", "mean": -2.33, "tensor": [[-2.69, 0, 0], [0, -2.17, 0.3], [0, 0.47, -2.13]]}], "infrared_active_frequencies_cm-1": [47, 83, 97, 98, 110, 114, 115, 132, 196, 207, 244, 246, 264, 274, 277, 283], "permittivity_that_each_adds": [0.78, 0.02, 0.32, 0.23, 0.43, 0.77, 0.68, 0.02, 2.36, 1.53, 0.93, 0.21, 0.08, 0.0, 0.08, 0.0], "other_optical_frequencies_cm-1": [63, 66, 67, 71, 100, 115, 116, 194, 223, 224, 238, 252, 262, 269, 279, 302, 308], "highest_polar_longitudinal_frequency_cm-1": 298}, "ground_state": {"method": "r²SCAN", "program": "our DFT code", "energy_above_hull_meV_per_atom": 0, "magnetic_order_without_the_4f_moments_of_Tm": "ferromagnetic", "kind_of_order_is_decided_in_this_method": false}, "notes_on_the_results": {"notes": ["In r²SCAN the gap is under 0.3 eV, so the crystal was relaxed again in PBEsol+U, with a U of 8.8 eV on Eu. These results are for that crystal, and the structure that is given is the one from which it began. The new cell is 2.6% smaller, and its gap on the k-mesh is 0.97 eV.", "The k-mesh may be coarse for the vibrations. It wasn't refined further, since a small error in their forces would change the static permittivity by under 4%.", "The least direct gap is only 1.22 eV in PBEsol+U, whose gaps are usually too narrow, so the electronic permittivity and the figures that grow with it may be too large. In our tests r²SCAN's ε∞ was 7% above measurement in GaAs, but 29% in Cu₂O, whose band edge has d states.", "Of the 8.43 that the ions add to the mean permittivity, 2.36 comes from the vibration at 196 cm⁻¹ (kinetic energy 82% S and 14% Tm), 1.53 from that at 207 cm⁻¹ (76% S and 13% Tm) and 0.93 from that at 244 cm⁻¹ (74% S, 15% Tm and 11% Cu). The lowest vibration that adds 0.1 or more is at 47 cm⁻¹ (42% Tm, 42% Eu and 11% S), and adds 0.78. The polar vibrations' mean frequency, weighted by what each adds and taken over inverse squares, is 112 cm⁻¹.", "The lowest optical vibration's kinetic energy is 42% Tm, 42% Eu and 11% S, and the highest one's 99% S.", "With so narrow a gap the electronic permittivity can be far off.", "The structure's symmetry forbids piezoelectricity.", "The remaining notes are on the crystal's structure and ground state.", "The magnetic order is undecided, since the lowest states are too close to rank with confidence."]}, "run_times": {"this_property": ["Our DFT code, PBEsol+U single point, 3 runs (12 atoms, spin-polarised): from 23 s (48 k-points) to 91 s (192 k-points) on 4 vCPUs (AMD EPYC), summing to 3.1 min.", "Our DFT code, PBEsol+U relaxation (12 atoms, 48 k-points, spin-polarised, 9 steps): 2.6 min on 4 vCPUs (AMD EPYC).", "Our DFT code, PBEsol+U relaxation (12 atoms, 96 k-points, spin-polarised, 2 steps): 22 s on 16 vCPUs (AMD EPYC).", "Our DFT code, PBEsol+U single point with band energies (12 atoms, 160 k-points, bands at 118 k-points, spin-polarised): 43 s on 16 vCPUs (AMD EPYC).", "Our DFT code, PBEsol+U single point with band energies (12 atoms, 160 k-points, bands at 17 k-points, spin-polarised): 68 s on 4 vCPUs (AMD EPYC).", "Our DFT code, PBEsol+U DFPT Γ-point phonons, permittivity and Born charges with their ground state (12 atoms, 96 k-points, spin-polarised): 31 min on 16 vCPUs (AMD EPYC).", "Together these used 8.9 vCPU-hours."]}}